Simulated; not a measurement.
{"formula": "BaMnP2O7", "space_group": "P2_1/c", "property": "surface energy and band edges", "of": {"face": "(0 0 1)", "termination": "O, with Ba at 0.14 Å beneath it as cut"}, "method": {"name": "r²SCAN+U (U = 1.7 eV on Mn) on a slab, with HSE06 for the band edges that are marked so", "program": "dft", "known_error": "Magnets with a gap are untested, and on ten faces of other crystals ionisation energies were on average 0.8 eV too low in r²SCAN and 0.4 eV off in HSE06, and up to 1.7 and 1.1 too low. No slab in those tests had a U."}, "notes": ["The slab was started in the crystal's magnetic order, and no other was tried at the face.", "The band edges are the crystal's own, and leave out the face's states in the gap.", "The moments are sizes, for each element's outermost atoms, however deep those lie. Each is within a sphere whose radius is about 0.4 of its atom's shortest bond, so a change in that bond at the face changes the value by that alone.", "The cut breaks 16.7 Ba–O (2.67 to 2.95 Å) and 4.2 Mn–O (2.21 Å) bonds per nm², for the two new faces together.", "With a U, the d or f electrons at a face may have several states, and no other was sought.", "The slab is bare and stoichiometric. A learned potential (PET-OMat) chose its cut and starting positions, from which r²SCAN+U relaxed it, with its middle held. A reconstruction may have been missed.", "The remaining notes are on the crystal's structure and ground state.", "In our tests on oxides of divalent Mn or Ni, the gap in r²SCAN with a U was mostly too narrow, by up to 1.8 eV.", "r²SCAN+U can choose the wrong magnetic order, or give one to a crystal that really has none."], "caution": "Some of these results are doubtful; see the notes after them.", "structure": {"cell": {"a": 5.579, "b": 8.593, "c": 14.042, "beta": 112.97}, "sites": [["Ba", "4e", 0.0594, 0.1417, 0.2799], ["Mn", "4e", 0.4268, 0.1583, 0.6081], ["P", "4e", 0.2054, 0.693, 0.0184], ["P", "4e", 0.4138, 0.55, 0.6624], ["O", "4e", 0.0624, 0.1675, 0.4795], ["O", "4e", 0.2116, 0.6789, 0.9111], ["O", "4e", 0.2838, 0.6276, 0.5494], ["O", "4e", 0.2967, 0.0816, 0.796], ["O", "4e", 0.2898, 0.6254, 0.7312], ["O", "4e", 0.3431, 0.1211, 0.1479], ["O", "4e", 0.4132, 0.5925, 0.0985]], "relaxed_in": "r²SCAN+U (U = 1.7 eV on Mn)", "starting_structure": "a calculated one from the Materials Project", "slab": {"atoms": 176, "thickness_A": 25.9, "surface_cell": {"a": 8.59, "b": 11.16, "gamma": 90.0}}}, "values": {"surface_energy_J_per_m2": 0.8, "ionisation_energy_eV": 5.63, "electron_affinity_eV": 1.22, "ionisation_energy_hse06_eV": 6.34, "electron_affinity_hse06_eV": 0.89, "gap_at_face_eV": 4.2, "empty_surface_states_below_conduction_bottom_eV": 0.21, "tensile_surface_stress_averaged_over_directions_N_per_m": 0.7, "outer_atoms_move_out_from_slab_middle_A": {"O": -0.34}, "moment_within_spheres_of_topmost_atoms_μB": {"Mn": 4.02}, "their_moment_within_spheres_in_the_crystal_μB": {"Mn": 4.18}}, "ground_state": {"method": "r²SCAN+U", "program": "dft", "energy_above_hull_meV_per_atom": 0, "magnetic_order": "antiferromagnetic"}, "notes_on_the_results": {"notes": ["Relaxing moves O atoms by up to 1.1 Å, so the values are of a face that has rearranged, and may no longer end as it was cut.", "The lowest of the face's empty states lies only 1.43 eV under the vacuum level, and so may reach well outside the face."]}, "run_times": {"this_property": ["The learned potential PET-OMat, first guess at the structure, which DFT may not use (88 atoms): 17 s on 4 vCPUs (AMD EPYC).", "The learned potential PET-OMat, screening and relaxations of candidate slabs, 7 runs: from 8 s (at most 96 atoms) to 25 min (at most 200 atoms, 8 faces) on 16 vCPUs, summing to 53 min.", "r²SCAN+U relaxation in a fixed cell, 6 runs (spin-polarised, cell with vacuum): from 90 s (88 atoms, 4 k-points, 7 steps) to 7.3 min (264 atoms, 2 k-points, 8 steps) on 16 vCPUs (AMD EPYC), summing to 34 min.", "r²SCAN+U relaxation in a fixed cell, 2 runs (264 atoms, 4 k-points, spin-polarised, cell with vacuum): 7.6 min (10 steps) and 9.2 min (9 steps) on 32 vCPUs (AMD EPYC).", "r²SCAN+U single point, 14 runs (spin-polarised): from 39 s (88 atoms, 12 k-points) to 7.1 min (264 atoms, 4 k-points, cell with vacuum) on 16 vCPUs (AMD EPYC), summing to 42 min.", "r²SCAN+U single point with band energies, 5 runs (spin-polarised): from 31 s (88 atoms, 9 k-points, bands at 1 k-point) to 31 min (264 atoms, 4 k-points, bands at 14 k-points, cell with vacuum) on 16 vCPUs (AMD EPYC), summing to 83 min.", "HSE06 single point with band energies (88 atoms, 4 k-points, bands at 1 k-point, spin-polarised): 87 s on 32 vCPUs (AMD EPYC).", "HSE06 single point, 3 runs (spin-polarised, cell with vacuum): from 5.7 min (88 atoms, 4 k-points) to 15 min (176 atoms, 2 k-points) on 16 vCPUs (AMD EPYC), summing to 31 min.", "Together these used 75 vCPU-hours.", "These runs were for 4 cuts of its faces together."]}}